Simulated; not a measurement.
{"formula": "MgZr5Sn3", "space_group": "P6_3/mcm", "property": "magnetic moments under pressure", "method": {"name": "r²SCAN, from cells of slightly less and more volume with the shape and atoms relaxed, at 0 K", "program": "dft", "known_error": "In our tests of r²SCAN on three strongly magnetic metals, the net moment's fall with pressure was within 12% of the measured one in two of them, but three times too small in YFe₂, and in 29 crystals whose d ln m/d ln V was 1 or more, another meta-GGA found no magnetic order in half, and typically differed by a factor of two in the rest."}, "notes": ["The values leave out spin–orbit coupling."], "caution": "The crystal's structure or ground state is in some doubt; see the notes after the results.", "values": {"log_moment_slope_with_log_volume": null, "hydrostatic_bulk_modulus_GPa": 105}, "structure": {"cell": {"a": 8.731, "c": 5.972}, "sites": [["Mg", "2b", 0, 0, 0], ["Zr", "4d", "1/3", "2/3", 0], ["Zr", "6g", 0.29, 0, 0.25], ["Sn", "6g", 0.6279, 0, 0.25]], "relaxed_in": "r²SCAN", "starting_structure": "a guess, made by putting other elements into another crystal's structure, and relaxing or resizing it with learned potentials"}, "ground_state": {"method": "r²SCAN", "program": "dft", "energy_above_hull_meV_per_atom": 56, "magnetic_order": "ferromagnetic", "kind_of_order_is_decided_in_this_method": false}, "notes_on_the_results": {"notes": ["With 2% less and more volume (steps of 0.02 in ln V), and the shape and atoms relaxed, in the same magnetic order, the pressure changes by +2.18 and −2.01 GPa, which is a bulk modulus of 105 GPa. Each 1% of volume changes a by 0.32% and c by 0.35%.", "The moments are too weak for a slope, at 0.044 μB per atom. From the squeezed cell to the stretched one, the integral of the spin density's size is 0.031, 0.044 and 0.055 μB per atom.", "The remaining notes are on the crystal's structure and ground state.", "DFT often gives a metal weak moments that the real one lacks, so this one's may not be real."]}, "run_times": {"this_property": ["r²SCAN relaxation in a fixed cell, 5 runs (18 atoms, 324 k-points, spin-polarised): from 51 s (1 step) to 3.1 min (4 steps) on 16 vCPUs (Intel Xeon), summing to 8.8 min."]}}